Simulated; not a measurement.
{"formula": "La2MnAuC", "space_group": "P4/mmm", "property": "Mössbauer parameters", "of": {"nucleus": "197Au"}, "method": {"name": "r²SCAN", "program": "dft", "known_error": "Those of linear gold(I) were 11 to 38% too small, and those of square-planar gold(III) up to 1.9 mm/s off, most of all where the measured one is near zero. These runs use the DFT code's usual PAW data, as the ground state did."}, "notes": ["The hyperfine field rests on the calculated magnetic order, leaves out its orbital and dipolar parts, which can be as large, and isn't given as a value. It has hardly been tested at this nucleus, and may be several times off.", "Spin–orbit coupling is left out, which can move the gradients at and beside Au. In our tests it moved some heavy elements' by next to nothing, and Bi's in Bi₂Se₃ by over half.", "The gradients are those of the magnetic state, whose order, uneven filling of the orbitals or slight distortion can give a site a gradient or an asymmetry that the structure's symmetry forbids.", "The line was fitted to shifts from −1.47 to +2.45 mm/s, so one outside that range may be further off.", "The remaining notes are on the crystal's structure and ground state.", "r²SCAN can give a metal moments that are too large, or that the real one lacks, and can choose the wrong order."], "structure": {"cell": {"a": 5.321, "c": 3.949}, "sites": [["La", "2e", 0, 0.5, 0.5], ["Mn", "1a", 0, 0, 0], ["Au", "1c", 0.5, 0.5, 0], ["C", "1b", 0, 0, 0.5]], "relaxed_in": "r²SCAN", "starting_structure": "a calculated one from the Alexandria database"}, "values": {"sites": {"Au": {"isomer_shift_mm_per_s": null, "quadrupole_splitting_mm_per_s": 0.74, "Vzz_1e21_V_per_m2": 7.02, "asymmetry": 0, "Vzz_axis": "along c", "contact_hyperfine_field_T": null}}}, "ground_state": {"method": "r²SCAN", "program": "dft", "energy_above_hull_meV_per_atom": 38, "magnetic_order": "antiferromagnetic"}, "notes_on_the_results": {"notes": ["The parameters are for atoms at rest. Velocities are for the γ ray of 77.3 keV. The splitting has the sign of eQVzz, for the ground level's tabulated quadrupole moment Q of +547 mb (Stone, IAEA, INDC(NDS)-0833, 2021).", "At Au the isomer shift comes out as +6.39 mm/s.", "At Au the calculation gives a contact hyperfine field of size 95.6 T.", "By Löwdin's projections in the DFT code, Au's d orbitals hold 9.62 electrons, and dxy + dx²−y² − (dxz + dyz)/2 − dz² is 0.00, with z along the axis of Vzz. These counts move charge from anions to cations, so they compare only between sites with like neighbours, and to about 0.03 electron. A positive imbalance makes Vzz more positive, but uneven p orbitals, which aren't counted, often outweigh it.", "The isomer shift is against a source in Pt, from the density at the nucleus by a straight line that is fitted to the measured shifts of 12 sites. It misses those by nearly a fifth of their range, so the shift isn't given as a value."]}, "run_times": {"this_property": ["r²SCAN single point with electric field gradients (10 atoms, 1,694 k-points, spin-polarised): 86 s on 16 vCPUs (Intel Xeon).", "r²SCAN single point with electric field gradients on a coarser k-mesh as a check (10 atoms, 810 k-points, spin-polarised): 1.9 min on 4 vCPUs (Intel Xeon).", "r²SCAN single point (10 atoms, 392 k-points, spin-polarised): 20 s on 16 vCPUs (Intel Xeon).", "Together these used 36 vCPU-minutes."]}}